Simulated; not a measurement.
{"formula": "Na2S", "space_group": "Pnma", "property": "relaxed structure and formation energy", "method": {"name": "r²SCAN", "program": "dft", "known_error": "On compounds other than oxides and halides in our tests, it missed measured formation enthalpies by 0.06 eV per atom and volumes by 1.6% on average. Its competing phases and elements may have used any of our builds. Put on one zero, their energies agreed within 0.13 meV per atom in nine of ten, but about one magnetic run in fifty ended in another state."}, "notes": ["A learned potential took the relaxation's first steps, and DFT finished it. No distortion of lower symmetry was looked for, except any that an order of spins or orbitals brings, so the crystal may be unstable against one.", "The hull is built from a list of measured and predicted phases of these elements, in the same method. Most of those were relaxed by a learned potential and then loosely by DFT, which in a few left the potential's cell as it was.", "A label such as Na1 counts that element's sites, in the structure's order.", "The formation energy is relative to bcc Na and orthorhombic S₈.", "A real form can lie above another if it is made at high pressure or temperature. DFT can also misrank two forms, as r²SCAN puts rutile above anatase, and hcp Co above bcc.", "The gap in r²SCAN is typically 20 to 30% too narrow, by our tests."], "structure": {"cell": {"a": 7.097, "b": 4.29, "c": 8.327}, "sites": [["Na", "4c", 0.0233, 0.25, 0.1688], ["Na", "4c", 0.1454, 0.25, 0.5723], ["S", "4c", 0.2536, 0.25, 0.8868]], "relaxed_in": "r²SCAN", "before_relaxation": {"source": "a calculated one from the Materials Project", "space_group": "Pnma", "cell": {"a": 7.064, "b": 4.293, "c": 8.311}, "sites": [["Na", "4c", 0.021, 0.25, 0.168], ["Na", "4c", 0.145, 0.25, 0.5729], ["S", "4c", 0.2531, 0.25, 0.8877]]}}, "values": {"formation_energy_eV_per_atom": -1.238, "energy_above_hull_meV_per_atom": 35, "cohesive_energy_eV_per_atom": 2.94, "band_gap_eV": 2.9, "gap_is_direct": true, "least_direct_gap_eV": 2.9, "density_g_per_cm3": 2.04, "volume_Å3_per_atom": 21.12, "magnetic_order": "none", "dimensions_of_bonding": 3, "is_polar": false, "nearest_neighbours_Å": {"Na–S": 2.73}, "neighbours": {"Na1": "5 S (1 at 2.86, 2 at 2.95 and 2 at 3.23 Å) [NaS₅ square pyramid]", "Na2": "4 S (1 at 2.73, 2 at 2.74 and 1 at 2.80 Å) [NaS₄ tetrahedron, angles 99 to 118°]", "S": "9 Na at 2.73 to 3.23 Å"}, "shortest_distances_of_other_pairs_Å": {"Na–Na": 3.21}, "lowest_mixture_of_other_formulas": [{"formula": "Na2S2", "space_group": "P6_3/mmc", "share_of_atoms": 0.667, "formation_energy_eV_per_atom": -1.007, "structure_is_from": "the Materials Project"}, {"formula": "Na", "share_of_atoms": 0.333}], "energy_above_that_mixture_meV_per_atom": -567}, "measured": ["Measured on Na2S (antifluorite, Fm-3m): cohesive energy 2.998 eV per atom.", "Measured on Na2S (Fm-3m): cohesive energy 2.94 eV per atom (heats of formation).", "Measured on Na2S (C1, Fm-3m): density 1.856 g/cm³.", "Measured on Na2S (Fm-3m): density 1.85 g/cm³ (288 to 298 K).", "Measured on Na2S (Fm-3m): density 1.86 g/cm³ (printed as specific gravity).", "Measured on Na2S (Fm-3m): formation enthalpy -365 kJ/mol (298 K, thermochemical tables).", "Measured on Na2S (Fm-3m): formation enthalpy -372.4 kJ/mol (298 K).", "Measured on Na2S (Fm-3m): formation enthalpy -1.26 eV/atom (298 K, thermochemical tables).", "Measured on Na2S (Fm-3m): volume 23.39 Å³/atom (diffraction)."], "notes_on_the_results": {"notes": ["Through its 5 S, Na1 shares edges with 12 Na, and corners with 16 Na (Na–S–Na 118 to 146°). Through its 4 S, Na2 shares edges with 8 Na, and corners with 16 Na (Na–S–Na 103 to 146°).", "The crystal lies 35 meV per atom above another structure of this formula, a measured one (COD 4344366) in space group Fm-3m. That structure has a formation energy of −1.274 eV per atom and 23.0 Å³ per atom, and is listed with 3 atoms in its primitive cell. On its own mesh of k-points, that structure's gap is 3.1 eV in r²SCAN.", "The relaxed crystal is itself among the listed phases, one from the Materials Project, and the Materials Project or the COD lists a sample in its space group.", "No moments survive from a start with parallel spins.", "The band gap is direct, at Γ."]}, "run_times": {"relaxation_and_ground_state": ["r²SCAN single point, 2 runs (12 atoms): 9 s (168 k-points) and 11 s (54 k-points, spin-polarised) on 4 vCPUs (AMD EPYC).", "r²SCAN relaxation (12 atoms, 54 k-points, 4 steps): 16 s on 4 vCPUs (AMD EPYC).", "r²SCAN single point with band energies (12 atoms, 54 k-points, bands at 68 k-points): 7 s on 16 vCPUs (AMD EPYC).", "r²SCAN single point with band energies (12 atoms, 54 k-points, bands at 4 k-points): 7 s on 4 vCPUs (AMD EPYC).", "Together these used 4.7 vCPU-minutes."]}}